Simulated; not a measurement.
{"formula": "Ti4BiN", "space_group": "Cmcm", "property": "Bader charges", "method": {"name": "r²SCAN, with Bader's analysis of the density", "program": "our DFT code", "known_error": "In our tests on over 100 crystals, our DFT code's and VASP's mean charges of an element differed by 0.01 e in the median, and by about 0.3 e at most, in perchlorates, where our DFT code's match a calculation with all the electrons."}, "notes": ["Sites are numbered by element in the order of the structure's list, and are given only where an element's atoms differ by 0.05 e or more.", "A Bader charge is not an oxidation state: in a salt it's usually smaller, and in an alloy it also counts how the atoms share the space.", "Our own script averages the atoms' charges, and gives any maximum of the density on a bond between two like atoms of a non-metal or metalloid to those atoms.", "Electrons between the atoms, as in an electride, count as an atom's unless the density has a maximum there.", "The values leave out spin–orbit coupling.", "The remaining notes are on the crystal's structure and ground state.", "r²SCAN can give a metal moments that are too large, or that the real one lacks, and can choose the wrong order."], "caution": "The crystal's structure or ground state is in some doubt; see the notes after the results.", "structure": {"cell": {"a": 4.055, "b": 16.241, "c": 6.06}, "sites": [["Ti", "4c", 0, 0.0043, 0.25], ["Ti", "4c", 0, 0.1901, 0.25], ["Ti", "8f", 0, 0.4125, 0.507], ["Bi", "4c", 0, 0.8171, 0.25], ["N", "4c", 0, 0.4983, 0.25]], "relaxed_in": "r²SCAN", "starting_structure": "a calculated one from the Alexandria database"}, "values": {"mean_charges_e": {"Ti": 0.86, "Bi": -1.46, "N": -1.99}, "charges_of_unlike_sites_e": {"Ti1": 0.77, "Ti2": 0.6, "Ti3": 1.05}, "mean_basin_volumes_Å3": {"Ti": 13.8, "Bi": 33.4, "N": 11.3}}, "ground_state": {"method": "r²SCAN", "program": "our DFT code", "energy_above_hull_meV_per_atom": 96, "magnetic_order": "antiferromagnetic"}, "notes_on_the_results": {"notes": ["The remaining notes are on the crystal's structure and ground state.", "Against the structure on which the magnetic orders were first compared, the lowest one's relaxation strains the crystal by up to 2.7% and shifts atoms by up to 0.09 Å."]}, "run_times": {"this_property": ["Our DFT code, r²SCAN single point with Bader charges (12 atoms, 450 k-points, spin-polarised): 77 s on 16 vCPUs (AMD EPYC)."]}}